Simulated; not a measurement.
{"formula": "BaCu2S2", "space_group": "I4/mmm", "property": "infrared spectrum", "method": {"name": "r²SCAN, from the harmonic vibrations at Γ and the Born charges", "program": "dft", "known_error": "In our tests of r²SCAN on 200 measured infrared and Raman lines of 41 crystals, half of the frequencies were within 1.6% and nine in ten within 7%, soft ones worst, but no intensity was compared with a measurement."}, "notes": ["By symmetry, the optical modes are A1g + B1g + 2Eg, seen in Raman spectra alone; and 2A2u + 2Eu, seen in infrared spectra alone.", "Only a few kinds of bond are examined in naming a mode's motion, so it may also stretch others.", "The lines are at their harmonic, transverse frequencies. Stability away from Γ wasn't calculated. Intensities are areas, averaged over directions and for a mole of the formula as it's written. A relative one has the largest as 100, and is null where symmetry forbids the line. Brackets give the direction of the field that is absorbed. Only the main shares of the kinetic energy are given.", "The remaining notes are on the crystal's structure and ground state.", "A real form can lie above another if it is made at high pressure or temperature. DFT can also misrank two forms, as r²SCAN puts rutile above anatase, and hcp Co above bcc.", "r²SCAN puts Cu's and Ag's filled d levels too high, so such a compound's gap is typically 0.6 to 1.1 eV too narrow, and can close."], "values": {"infrared_active_lines": 4, "strongest_line_cm-1": 146, "its_intensity_km_per_mol": 970, "total_intensity_km_per_mol": 1485, "highest_polar_longitudinal_frequency_cm-1": 232, "lines": [{"frequency_cm-1": 73, "symmetry": "Eu (⊥ c)", "relative_intensity": 5, "raman_active": false, "kinetic_energy": "Ba 53%, Cu 46%"}, {"frequency_cm-1": 82, "symmetry": "Eg", "relative_intensity": null, "raman_active": true, "kinetic_energy": "Cu 85%, S 15%"}, {"frequency_cm-1": 94, "symmetry": "B1g", "relative_intensity": null, "raman_active": true, "kinetic_energy": "Cu 100%"}, {"frequency_cm-1": 106, "symmetry": "A2u (∥ c)", "relative_intensity": 19, "raman_active": false, "kinetic_energy": "Ba 58%, Cu 30%"}, {"frequency_cm-1": 146, "symmetry": "Eu (⊥ c)", "relative_intensity": 100, "raman_active": false, "kinetic_energy": "S 79%, Cu 15%", "motion": "stretches Cu–S"}, {"frequency_cm-1": 164, "symmetry": "A2u (∥ c)", "relative_intensity": 30, "raman_active": false, "kinetic_energy": "S 68%, Cu 32%", "motion": "stretches Cu–S"}, {"frequency_cm-1": 230, "symmetry": "Eg", "relative_intensity": null, "raman_active": true, "kinetic_energy": "S 85%, Cu 15%", "motion": "stretches Cu–S"}, {"frequency_cm-1": 296, "symmetry": "A1g", "relative_intensity": null, "raman_active": true, "kinetic_energy": "S 100%", "motion": "stretches Cu–S"}]}, "structure": {"cell": {"a": 3.888, "c": 12.639}, "sites": [["Ba", "2a", 0, 0, 0], ["Cu", "4d", 0, 0.5, 0.25], ["S", "4e", 0, 0, 0.3599]], "relaxed_in": "r²SCAN", "starting_structure": "a calculated one from the Materials Project"}, "ground_state": {"method": "r²SCAN", "program": "dft", "energy_above_hull_meV_per_atom": 19, "magnetic_order": "none"}, "notes_on_the_results": {"notes": ["The Born charges, as means over directions and each element's atoms, are 3.47 for Ba, 0.79 for Cu and −2.52 for S. A line's dipole needn't follow from the mean Born charges, since their principal values run from 0.40 to 0.98 for Cu.", "The remaining notes are on the crystal's structure and ground state.", "The crystal lies 19 meV per atom above another structure of this formula, one from our own calculations in space group P2_1/c.", "Another structure of this formula, a measured one (COD 1521193) in space group Pnma, lies 9 meV per atom below the crystal."]}, "run_times": {"this_property": ["r²SCAN DFPT Γ-point phonons, permittivity and Born charges with their ground state (5 atoms, 400 k-points, 2,025-point k-mesh for the density and further k-points of its own for the field's response): 40 s on 16 vCPUs (AMD EPYC)."]}}